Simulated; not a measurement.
{"formula": "In5Ga6", "space_group": "C2/m", "property": "orbital make-up of the electronic states", "method": {"name": "r²SCAN, with Löwdin's projections of the states", "program": "our DFT code", "known_error": "In our tests on 61 crystals, our DFT code and VASP agreed within 0.05 eV on a centre and 1 point on a share nine times in ten, but another choice of orbitals often changes a share by 10 to 60% of itself, and typically moves a centre by 0.1 eV, or by 0.3 for an early metal's d and 0.7 for a metal's p."}, "notes": ["Our DFT code projects the states on free atoms' orbitals, made orthogonal by Löwdin's method, and our own script averages over energy, so counts and shares are approximate.", "A shell's centre is the mean energy of the middle 80% of its filled states, over all its element's atoms, and its marks are the means around their 10% and 90% points. Its count includes its share of the bonds, so a formally empty shell has one too.", "Energies are from the Fermi level, and states are counted down to −17 eV. A shell may have gaps between its marks, so its centre is a mean and needn't be a level. Weight in a distant band can pull a mark far out, and the centre too.", "Densities of states are of both spins, and are converged to about 5%, except beside narrow peaks and in dips. Those at the Fermi level are averaged over about 0.1 eV, so beside a steep edge they take in its tail.", "The rest of the states lies in shells that aren't named, such as most elements' outer s, or in no orbital, as between the atoms.", "These states are calculated without spin–orbit coupling, which would split In 5p."], "structure": {"cell": {"a": 6.376, "b": 11.45, "c": 7.025, "beta": 108.57}, "sites": [["In", "2a", 0, 0, 0], ["In", "4g", 0, 0.2745, 0], ["In", "4h", 0, 0.1443, 0.5], ["Ga", "4i", 0.3459, 0, 0.7878], ["Ga", "8j", 0.1547, 0.3769, 0.6845]], "relaxed_in": "r²SCAN", "starting_structure": "a calculated one from the Alexandria database"}, "values": {"filled_shells": {"In 5s": {"electrons_per_atom": 1.2, "centre_eV": -4.74, "lower_mark_eV": -8.8, "upper_mark_eV": -1.2}, "In 5p": {"electrons_per_atom": 1.6, "centre_eV": -3.83, "lower_mark_eV": -8.7, "upper_mark_eV": -0.6}, "Ga 4s": {"electrons_per_atom": 1.2, "centre_eV": -5.68, "lower_mark_eV": -9.7, "upper_mark_eV": -1.5}, "Ga 4p": {"electrons_per_atom": 2.0, "centre_eV": -3.65, "lower_mark_eV": -8.4, "upper_mark_eV": -0.6}}, "states_at_the_fermi_level_per_eV_per_atom": 0.4, "mean_states_per_eV_per_atom_in_ranges_from_the_fermi_level": {"−1.5 to 0 eV": 0.41, "−0.3 to 0 eV": 0.4, "0 to 0.3 eV": 0.37, "0 to 1.5 eV": 0.4}, "shares_at_the_fermi_level_percent": {"Ga 4p": 43, "In 5p": 30, "In 5s": 13, "Ga 4s": 12, "the rest": 2}, "states_at_the_fermi_level_per_eV_per_atom_of_its_element": {"In 5s": 0.11, "In 5p": 0.26, "Ga 4s": 0.089, "Ga 4p": 0.32}}, "ground_state": {"method": "r²SCAN", "program": "our DFT code", "energy_above_hull_meV_per_atom": 75, "magnetic_order": "none"}, "notes_on_the_results": {"notes": ["Within 1.5 eV of the Fermi level the density of states, per eV and atom and averaged over about 0.1 eV, is highest (0.44) at −1.10 eV. Within 1.5 eV of the Fermi level it is lowest (0.36) at +0.20 eV."]}, "run_times": {"this_property": ["Our DFT code, r²SCAN single point with density of states (11 atoms, 294 k-points, 1,440-point k-mesh for the density of states): 45 s on 16 vCPUs (AMD EPYC)."]}}